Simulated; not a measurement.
{"material": "amorphous SiO₂/largely crystalline HfO₂ with an oxide layer of 75% Ca and 25% Sc", "family": "dipole layers between amorphous silica and largely crystalline hafnia", "design": {"dopant": "Ca", "codopant": "Sc", "share": 25}, "added_cations_1e14_per_cm2": {"Ca": 5.44, "Sc": 1.81}, "method": "Learned potentials made this structure. NEP89 quenched the two films, and PET-MAD relaxed them, and then, with every mass set to 25 u, melted the middle of the stack at 5000 K, held it at 3200 K for 4.5 ps, cooled it to 1400 K in 9 ps and then to 100 K, and relaxed it. r²SCAN at 500 eV (PAW, Γ point, dipole correction) then relaxed it for up to 12 steps, towards 0.12 eV/Å. Atoms tagged 0 stayed where the potentials put them, and those tagged 2 moved as one body. The undoped stacks' and crystalline oxides' values were calculated beforehand in the DFT code, with the same PAW files. A threshold shift is the vacuum step of a blank, which is the same stack with a layer of HfO₂, less this stack's.", "check_against_measurements": "This method missed its check: for six elements, differences between mean shifts were 0.32 V off, where 0.25 was allowed and predicting no change gives 0.44. That supports a large change's direction, and not its size. The other quantities are unchecked. No measured shift was compared for Ca. Measured with Sc alone, in other stacks: −0.05 V for a whole film of its oxide, with fixed charge taken out (Adachi et al., ECS Transactions 11(4), 157, 2007).", "limits": "There is no silicon channel, gate metal or fixed charge, and the layer was put at the interface by hand. The potentials have no explicit long-range electrostatics. PET-MAD's energies favour large dipoles more than r²SCAN's do, so it probably exaggerates differences between layers. The slab's free faces can set its gap. The melt's height is fixed by an assumed volume for each oxide, which the added thickness mostly repeats.", "note": "This is one small glass. Its step scatters from glass to glass by 0.6 to 1.2 V, depending on the layer, so only the mean of many is a prediction. A state's shares are as the DFT code divides it among the atoms, and another division would give other shares.", "zero_of_the_shifts": "The blank only adds HfO₂ to HfO₂, which should shift nothing, yet its vacuum step lies 0.26 ± 0.05 V from that of the stack with no layer, for an unknown cause. So the zero of these shifts is unsure by about that much, and those from the blank were mostly more negative than the measured ones.", "threshold_shift_of_all_cells_V": {"mean": -0.64, "standard_error": 0.078, "cells": 128, "mean_from_the_stack_with_no_layer": -0.376}, "r2SCAN": {"vacuum_step_hafnia_less_silica_eV": -0.818, "slab_gap_eV": 4.458, "highest_filled_state_shares": {"O": 0.96, "Si": 0.0, "Hf": 0.04, "Ca": 0.0, "Sc": 0.0}, "lowest_empty_state_shares": {"O": 0.41, "Si": 0.0, "Hf": 0.58, "Ca": 0.0, "Sc": 0.0}, "threshold_shift_V": -1.109, "largest_force_left_eV_per_angstrom": 0.115, "dopants": {"Ca": {"effective_coordination_number": 4.73, "oxygen_bond_angstrom": 2.348, "share_of_its_oxygens_on_Si": 0.45, "share_of_its_oxygens_on_Hf": 0.76}, "Sc": {"effective_coordination_number": 4.89, "oxygen_bond_angstrom": 2.084, "share_of_its_oxygens_on_Si": 0.2, "share_of_its_oxygens_on_Hf": 0.8}}, "Si_O_Si_bridges": 40, "oxygens_on_one_Si": 16, "O_O_bonds": 0}, "structure_from_the_learned_potentials": {"cell_angstrom": [10.5, 10.5, 29.0], "elements": "O O O O Si O O Si Si Si O O Si O O O O Si Si O O O O O Si Si O Si O O O O O Si Si Si O Si Si Si Si O O O O O O Si O O O O O O O O O O Si Si Si O O Si O O Si O O O Si O O O O O Hf O O Hf O O O O Hf O O O O O O O Hf O Hf O Hf O O Hf O O Hf Hf Hf Hf O Hf Hf O O Hf O O Hf O O O O O O Hf Hf O Hf O O O O O Hf Hf Hf O O Hf O Hf O O Hf O O O O O O O Ca O Sc Ca Ca Ca O O Ca O Sc Ca O", "tags": "10110100000110001001000101100101011111111000110110010101111011101001000121111222212212211111221112221112111221121212212121112112121222221221122211111111111111111", "positions_angstrom": [[2.141, 6.089, 10.777], [8.428, 9.501, 7.586], [1.089, 2.485, 9.883], [8.919, 6.839, 14.88], [6.46, 1.243, 6.109], [2.441, 3.439, 15.042], [7.334, 5.438, 5.826], [0.918, 10.482, 6.623], [5.293, 10.36, 8.354], [8.407, 6.592, 6.284], [3.147, 2.494, 6.192], [5.586, 6.202, 12.729], [6.116, 5.169, 11.627], [2.041, 4.934, 6.162], [6.105, 4.55, 8.076], [6.341, 0.931, 7.702], [5.032, 10.307, 9.931], [0.314, 2.493, 8.436], [7.405, 8.448, 8.281], [2.76, 9.069, 9.939], [0.814, 1.424, 7.346], [8.409, 8.034, 5.454], [5.873, 8.886, 7.892], [6.397, 0.578, 19.293], [0.693, 5.272, 7.03], [8.011, 9.526, 11.178], [5.358, 1.18, 12.043], [3.574, 0.929, 6.237], [9.287, 2.164, 8.829], [4.624, 2.832, 10.026], [3.861, 0.274, 7.713], [6.62, 9.21, 11.938], [2.281, 0.068, 5.725], [1.179, 9.181, 9.411], [9.243, 5.272, 14.545], [9.19, 4.807, 11.474], [7.428, 0.626, 13.946], [0.877, 6.341, 9.872], [8.523, 2.08, 10.253], [6.731, 6.328, 18.333], [3.685, 10.137, 10.856], [7.872, 6.982, 7.777], [10.147, 10.115, 5.675], [5.003, 0.852, 5.439], [2.093, 5.868, 15.85], [0.386, 7.906, 9.955], [0.218, 3.897, 7.695], [5.713, 2.407, 11.155], [2.826, 0.976, 11.056], [9.927, 5.966, 6.259], [1.153, 6.205, 8.258], [10.497, 7.249, 17.196], [7.592, 0.254, 5.449], [10.413, 4.556, 15.392], [3.555, 4.084, 8.203], [6.972, 2.423, 10.118], [9.675, 5.244, 12.944], [5.953, 3.663, 12.183], [1.234, 1.22, 10.924], [6.264, 4.364, 6.444], [1.456, 4.41, 15.901], [0.565, 10.492, 10.099], [10.09, 5.422, 10.302], [4.898, 4.13, 9.116], [8.484, 0.607, 10.981], [6.743, 2.852, 5.994], [3.355, 4.049, 6.577], [3.906, 9.349, 12.257], [0.94, 9.397, 7.827], [4.732, 4.597, 5.889], [8.635, 9.6, 5.976], [7.801, 8.649, 9.833], [4.547, 9.544, 21.745], [2.195, 0.791, 16.252], [1.766, 9.15, 18.376], [8.149, 1.854, 17.018], [2.116, 7.459, 17.054], [7.316, 0.798, 23.505], [2.018, 9.542, 21.539], [0.776, 2.544, 23.128], [7.315, 7.8, 23.517], [10.416, 4.335, 19.756], [7.315, 4.293, 23.511], [4.872, 4.298, 23.554], [5.66, 10.234, 13.445], [4.872, 7.792, 23.556], [4.551, 2.546, 21.74], [9.836, 7.952, 19.909], [9.528, 1.96, 14.64], [3.297, 4.117, 19.876], [3.815, 0.573, 19.959], [4.617, 9.679, 17.844], [6.02, 2.545, 23.134], [9.794, 9.544, 21.748], [3.81, 6.078, 19.314], [5.881, 8.523, 14.573], [3.811, 2.166, 15.719], [4.874, 0.797, 23.556], [7.267, 6.053, 21.556], [6.019, 9.544, 23.137], [4.253, 0.581, 14.592], [3.834, 7.927, 20.026], [9.496, 0.391, 13.464], [0.77, 6.045, 23.13], [1.471, 3.264, 19.361], [2.912, 0.334, 18.116], [3.96, 2.111, 17.699], [3.432, 7.794, 22.025], [6.015, 6.045, 23.137], [1.83, 6.179, 18.724], [4.042, 6.892, 17.533], [8.68, 7.796, 22.039], [9.078, 9.071, 12.305], [7.265, 9.546, 21.552], [7.945, 0.266, 18.096], [4.549, 6.046, 21.737], [10.128, 4.298, 23.558], [3.286, 8.507, 15.771], [2.069, 7.798, 23.503], [5.604, 3.0, 15.413], [9.796, 6.048, 21.744], [10.202, 6.245, 18.978], [0.151, 9.788, 19.551], [7.369, 9.276, 16.808], [3.435, 4.296, 22.022], [8.274, 5.924, 18.542], [9.056, 0.529, 19.865], [2.022, 2.547, 21.539], [9.805, 9.939, 17.69], [2.069, 4.292, 23.496], [5.335, 9.442, 19.74], [3.437, 0.795, 22.022], [8.683, 4.297, 22.037], [10.129, 0.796, 23.557], [9.798, 2.548, 21.744], [0.774, 9.542, 23.129], [10.285, 9.712, 14.852], [8.686, 0.796, 22.034], [2.069, 0.792, 23.493], [6.425, 6.536, 16.706], [5.332, 8.312, 16.502], [2.019, 6.051, 21.543], [10.126, 7.793, 23.561], [7.271, 2.55, 21.55], [1.203, 1.264, 19.007], [6.353, 7.823, 18.972], [5.685, 5.206, 18.94], [5.169, 5.334, 10.272], [3.862, 7.16, 11.294], [7.865, 4.418, 14.691], [7.615, 2.383, 15.151], [5.326, 2.644, 19.444], [7.537, 7.5, 13.181], [2.301, 9.94, 14.418], [0.584, 1.139, 12.395], [7.684, 5.495, 11.33], [5.748, 5.148, 14.983], [9.106, 3.184, 11.311], [9.254, 8.473, 16.182], [0.069, 1.544, 16.571], [1.278, 3.627, 17.358]]}, "structure_after_r2SCAN": {"cell_angstrom": [10.5, 10.5, 29.0], "elements": "O O O O Si O O Si Si Si O O Si O O O O Si Si O O O O O Si Si O Si O O O O O Si Si Si O Si Si Si Si O O O O O O Si O O O O O O O O O O Si Si Si O O Si O O Si O O O Si O O O O O Hf O O Hf O O O O Hf O O O O O O O Hf O Hf O Hf O O Hf O O Hf Hf Hf Hf O Hf Hf O O Hf O O Hf O O O O O O Hf Hf O Hf O O O O O Hf Hf Hf O O Hf O Hf O O Hf O O O O O O O Ca O Sc Ca Ca Ca O O Ca O Sc Ca O", "tags": "10110100000110001001000101100101011111111000110110010101111011101001000121111222212212211111221112221112111221121212212121112112121222221221122211111111111111111", "positions_angstrom": [[2.143, 6.082, 10.763], [8.428, 9.501, 7.586], [1.112, 2.494, 9.866], [9.063, 6.914, 14.815], [6.46, 1.243, 6.109], [2.578, 3.566, 14.915], [7.334, 5.438, 5.826], [0.918, 10.482, 6.623], [5.293, 10.36, 8.354], [8.407, 6.592, 6.284], [3.147, 2.494, 6.192], [5.623, 6.166, 12.747], [6.141, 5.156, 11.616], [2.041, 4.934, 6.162], [6.105, 4.55, 8.076], [6.341, 0.931, 7.702], [5.053, 10.288, 9.927], [0.314, 2.493, 8.436], [7.405, 8.448, 8.281], [2.772, 9.053, 9.944], [0.814, 1.424, 7.346], [8.409, 8.034, 5.454], [5.873, 8.886, 7.892], [6.517, 0.682, 19.188], [0.693, 5.272, 7.03], [8.056, 9.522, 11.165], [5.367, 1.166, 12.014], [3.574, 0.929, 6.237], [9.287, 2.164, 8.829], [4.633, 2.824, 10.012], [3.861, 0.274, 7.713], [6.662, 9.209, 11.919], [2.281, 0.068, 5.725], [1.197, 9.18, 9.409], [9.348, 5.344, 14.485], [9.203, 4.82, 11.434], [7.49, 0.677, 13.899], [0.88, 6.341, 9.865], [8.529, 2.076, 10.25], [6.902, 6.423, 18.277], [3.712, 10.114, 10.85], [7.872, 6.982, 7.777], [10.147, 10.115, 5.675], [5.003, 0.852, 5.439], [2.202, 5.987, 15.724], [0.396, 7.909, 9.956], [0.218, 3.897, 7.695], [5.731, 2.387, 11.124], [2.874, 0.97, 11.016], [9.927, 5.966, 6.259], [1.153, 6.205, 8.258], [10.632, 7.343, 17.129], [7.592, 0.254, 5.449], [10.531, 4.613, 15.302], [3.555, 4.084, 8.203], [6.974, 2.356, 10.074], [9.733, 5.288, 12.877], [6.018, 3.638, 12.141], [1.287, 1.23, 10.898], [6.264, 4.364, 6.444], [1.586, 4.519, 15.788], [0.599, 10.502, 10.091], [10.092, 5.412, 10.249], [4.898, 4.13, 9.116], [8.537, 0.61, 10.996], [6.743, 2.852, 5.994], [3.355, 4.049, 6.577], [3.921, 9.352, 12.268], [0.94, 9.397, 7.827], [4.732, 4.597, 5.889], [8.635, 9.6, 5.976], [7.829, 8.649, 9.822], [4.65, 9.662, 21.637], [2.284, 0.915, 16.151], [1.881, 9.251, 18.284], [8.267, 1.971, 16.925], [2.243, 7.556, 16.964], [7.419, 0.916, 23.396], [2.121, 9.661, 21.431], [0.879, 2.663, 23.019], [7.419, 7.918, 23.408], [10.596, 4.433, 19.666], [7.419, 4.411, 23.403], [4.976, 4.417, 23.445], [5.749, 10.258, 13.431], [4.976, 7.911, 23.448], [4.655, 2.665, 21.632], [9.971, 8.07, 19.816], [9.599, 2.031, 14.533], [3.441, 4.226, 19.769], [3.93, 0.686, 19.849], [4.729, 9.772, 17.762], [6.124, 2.663, 23.025], [9.898, 9.662, 21.64], [3.972, 6.184, 19.209], [5.988, 8.53, 14.524], [3.909, 2.266, 15.622], [4.977, 0.915, 23.448], [7.37, 6.171, 21.448], [6.123, 9.662, 23.029], [4.37, 0.644, 14.564], [3.952, 8.035, 19.914], [9.549, 0.43, 13.413], [0.874, 6.163, 23.021], [1.63, 3.36, 19.252], [3.022, 0.429, 18.002], [4.072, 2.208, 17.596], [3.536, 7.913, 21.916], [6.119, 6.164, 23.029], [1.991, 6.272, 18.626], [4.195, 6.957, 17.403], [8.783, 7.915, 21.93], [9.125, 9.063, 12.284], [7.369, 9.664, 21.444], [8.075, 0.39, 18.007], [4.653, 6.165, 21.629], [10.231, 4.417, 23.45], [3.383, 8.628, 15.703], [2.172, 7.916, 23.395], [5.706, 3.089, 15.348], [9.899, 6.166, 21.636], [10.374, 6.355, 18.922], [0.276, 9.905, 19.459], [7.475, 9.384, 16.74], [3.539, 4.414, 21.913], [8.438, 6.022, 18.518], [9.182, 0.655, 19.765], [2.126, 2.666, 21.431], [9.918, 10.042, 17.596], [2.172, 4.41, 23.388], [5.45, 9.562, 19.652], [3.541, 0.913, 21.914], [8.787, 4.415, 21.928], [10.232, 0.914, 23.448], [9.902, 2.667, 21.636], [0.878, 9.661, 23.02], [10.37, 9.786, 14.794], [8.789, 0.914, 21.925], [2.172, 0.911, 23.384], [6.629, 6.64, 16.654], [5.485, 8.393, 16.467], [2.123, 6.17, 21.435], [10.23, 7.911, 23.452], [7.374, 2.669, 21.442], [1.328, 1.364, 18.904], [6.47, 7.917, 18.888], [5.841, 5.3, 18.849], [5.164, 5.327, 10.282], [3.813, 7.106, 11.496], [7.953, 4.521, 14.648], [7.701, 2.478, 15.064], [5.443, 2.73, 19.349], [7.597, 7.493, 13.156], [2.385, 10.039, 14.335], [0.668, 1.153, 12.378], [7.699, 5.509, 11.302], [5.825, 5.242, 15.022], [9.09, 3.195, 11.3], [9.36, 8.551, 16.134], [0.17, 1.669, 16.469], [1.442, 3.738, 17.246]]}, "run_times": ["melt and quench of 2 cells with the learned potential PET-MAD, 64 runs (161 atoms): 2,062 to 7,058 s each on 4 vCPUs (AMD EPYC, Intel Xeon).", "r²SCAN relaxation, 128 runs (161 atoms): 92 to 856 s each on 16 vCPUs (AMD EPYC, Intel Xeon).", "HSE06 single point, 4 runs (161 atoms): 427 to 442 s each on 16 vCPUs (AMD EPYC)."]}